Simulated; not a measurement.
{"formula": "Mg2Ir2Si", "space_group": "C2/c", "property": "electric field gradients and quadrupole couplings", "method": {"name": "r²SCAN", "program": "dft", "known_error": "These runs use's own PAW data, which differ from the ground state's."}, "notes": ["The gradients are for atoms at rest. Vzz is the tensor's principal value of largest size. A coupling is the size of eQVzz/h, for the isotope's tabulated quadrupole moment Q (Stone, IAEA, INDC(NDS)-0833, 2021).", "Spin–orbit coupling is left out, which can move the gradients at and beside Ir. In our tests it moved some heavy elements' by next to nothing, and Bi's in Bi₂Se₃ by over half."], "caution": "Some of these results are doubtful; see the notes after them.", "structure": {"cell": {"a": 9.549, "b": 5.253, "c": 6.98, "beta": 101.4}, "sites": [["Mg", "8f", 0.1446, 0.1342, 0.1441], ["Ir", "8f", 0.133, 0.3554, 0.5113], ["Si", "4e", 0, 0.5832, 0.25]], "relaxed_in": "r²SCAN", "starting_structure": "a guess, made by putting other elements into another crystal's structure, and relaxing or resizing it with learned potentials"}, "values": {"sites": {"Mg": {"Vzz_1e21_V_per_m2": 2.0, "asymmetry": 0.95, "isotope": "25Mg", "quadrupole_coupling_size_MHz": 9.61, "highest_NQR_line_MHz": 2.56}, "Ir": {"Vzz_1e21_V_per_m2": -35.6, "asymmetry": 0.27, "Vzz_axis": "towards a neighbouring Ir", "isotope": "191Ir", "quadrupole_coupling_size_MHz": 702, "highest_NQR_line_MHz": 355}, "Si": {"Vzz_1e21_V_per_m2": -6.58, "asymmetry": 0.65}}}, "ground_state": {"method": "r²SCAN", "program": "dft", "energy_above_hull_meV_per_atom": 0, "magnetic_order": "none"}, "notes_on_the_results": {"notes": ["By Löwdin's projections in the DFT code, Ir's d orbitals hold 8.41 electrons, and dxy + dx²−y² − (dxz + dyz)/2 − dz² is +0.25, with z along the axis of Vzz. These counts move charge from anions to cations, so they compare only between sites with like neighbours, and to about 0.03 electron. A positive imbalance makes Vzz more positive, but uneven p orbitals, which aren't counted, often outweigh it.", "The gradient at Ir is less sure than the known error says.", "At Mg and Si, a coarser mesh of k-points may change the gradient by up to a quarter, or by 0.04 × 10²¹ V/m² where it is small.", "Where the asymmetry is near 1, Vzz's sign and axis say little."]}, "run_times": {"this_property": ["r²SCAN single point with electric field gradients (10 atoms, 2,400 k-points): 49 s on 16 vCPUs (Intel Xeon).", "r²SCAN single point with electric field gradients on a coarser k-mesh as a check (10 atoms, 1,152 k-points): 2.3 min on 4 vCPUs (Intel Xeon).", "r²SCAN single point (10 atoms, 576 k-points): 21 s on 16 vCPUs (Intel Xeon).", "Together these used 28 vCPU-minutes."]}}